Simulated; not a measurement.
{"formula": "TiRh3", "space_group": "Pm-3m", "property": "sound speeds, the Debye temperature, and rough estimates of the thermal conductivity", "method": {"name": "Christoffel's equation for sound, starting from the crystal as relaxed in optB86b-vdW", "program": "VASP 6.6.1", "run_in": "optB86b-vdW", "by_quantity": ["Debye temperature, longitudinal speed of sound, transverse speed of sound: optB86b-vdW, from the elastic constants"], "in_general": "The elastic constants, from strained cells in the ground state's own method, give the speeds and the Debye temperature. Cahill's model gives the conductivity of a glass, and Slack's formula a rough one for the crystal, with no scattering calculated and the anharmonicity guessed from Poisson's ratio. In our test on 51 measured crystals, with r²SCAN's elastic constants, Slack's was typically off by a factor of 2.6, either way. The ground state's own program gives the stresses. Our own scripts fit the elastic constants to them, and apply the published formulas."}, "values": {"longitudinal_sound_speed_of_a_polycrystal_in_km/s": 6.36, "shear_sound_speed_of_a_polycrystal_in_km/s": 3.59, "Debye_mean_of_the_sound_speeds_in_km/s": 3.96, "highest_sound_speed_in_any_direction_in_km/s": 6.76, "lowest_sound_speed_in_any_direction_in_km/s": 2.94, "acoustic_impedance_of_a_polycrystal_in_MRayl": 67.4, "Debye_temperature_from_the_elastic_constants_in_K": 489, "least_lattice_thermal_conductivity_at_300_K_by_Cahill's_model_in_W/(m_K)": 1.1, "lattice_thermal_conductivity_at_300_K_by_Slack's_formula_in_W/(m_K)": null}, "structure": {"cell": {"a": 3.822}, "sites": [["Ti", "1a", 0, 0, 0], ["Rh", "3c", 0, 0.5, 0.5]], "relaxed_in": "optB86b-vdW", "starting_structure": "a measured one from the Crystallography Open Database"}, "notes_on_the_results": {"notes": ["Sound, from the elastic constants by VASP's optB86b-vdW: in a polycrystal 6.36 km/s lengthwise and 3.59 in shear, from a bulk modulus of 247 GPa, a shear modulus of 136 GPa and a density of 10.60 g/cm³. Its acoustic impedance is 67.4 MRayl.", "The three waves' speeds in km/s are 5.90, 4.10 and 4.10 along a. Over all directions they range from 2.94 to 6.76.", "Debye temperature: 489 K, from a mean speed of 3.96 km/s, which is over the single crystal's directions and weights the slowest waves most.", "Cahill's model gives 1.10 W/(m K) at 300 K for the conductivity that its lattice would have as a glass, which is roughly the least that it could have.", "In optB86b-vdW it is a metal, whose electrons carry and scatter heat, so Slack's estimate is left out."]}, "run_times": {"this_calculation": ["The learned potential PET-OMat, finite-difference Hessian to precondition DFT's relaxation, 2 runs (4 atoms): 1 s each on 4 vCPUs (Intel Xeon).", "VASP, optB86b-vdW relaxation in a fixed cell for the elastic constants, 2 runs (4 atoms, 19×19×19 k-mesh, 1 step): 6.2 to 7.3 min each on 16 vCPUs (AMD EPYC).", "Together these used 3.6 vCPU-hours."]}}